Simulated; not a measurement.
{"formula": "ZrSnTe", "space_group": "P4/nmm", "property": "vacancy", "of": {"defect": "Te vacancy", "charge": 0}, "method": {"name": "r²SCAN supercell, relaxed in a fixed cell", "program": "dft", "known_error": "In 25 pure metals the vacancy's energy was 0.3 eV from the measured one on average and up to 1.1 eV off; no alloy or metallic compound was checked, and of magnetic compounds only two oxides, whose O vacancies were 0.3 and 0.9 eV too high."}, "notes": ["It is in a supercell of 48 atoms that repeats every 11.6 Å.", "In the compound the chemical potential of Te is at most its element's, and wherever it is lower, the vacancy costs less by as much.", "The values leave out spin–orbit coupling."], "caution": "Some of these results are doubtful; see the notes after them.", "values": {"formation_energy_with_its_atom_put_in_its_element_eV": 3.25, "the_same_with_no_atom_moved_eV": 3.48, "element_as": "trigonal Te (space group P3_121)", "change_of_net_moment_muB": 0.0}, "structure": {"origin_choice": 2, "cell": {"a": 4.095, "c": 8.785}, "sites": [["Zr", "2c", 0.25, 0.25, 0.2635], ["Sn", "2a", 0.75, 0.25, 0], ["Te", "2c", 0.25, 0.25, 0.6198]], "relaxed_in": "r²SCAN", "starting_structure": "a calculated one from the Materials Project"}, "ground_state": {"method": "r²SCAN", "program": "dft", "energy_above_hull_meV_per_atom": 0, "magnetic_order": "none"}, "notes_on_the_results": {"notes": ["The energy with no atom moved is rough, since it adds the gain by relaxing as found on the relaxation's coarser k-points.", "Relaxing moves the nearest atoms: 5 Zr by 0.07 Å outwards on average; 4 Te by 0.10 Å inwards.", "The final run's finer k-points raised the vacancy's energy by 0.10 eV, which is included. A learned potential (PET-OMat) gave DFT its first guess, and found no other low minimum by pushing the atoms around this vacancy."]}, "run_times": {"this_property": ["The learned potential PET-OMat, relaxations of a supercell with a vacancy (47 atoms, 1 defect position): 33 s on 16 vCPUs (AMD EPYC).", "r²SCAN relaxation in a fixed cell, 2 runs (16 k-points, 4 steps): 22 s (48 atoms) and 25 s (47 atoms) on 16 vCPUs (AMD EPYC).", "r²SCAN single point, 3 runs (47 atoms): from 45 s (16 k-points, spin-polarised) to 67 s (5×5×5 k-mesh) on 16 vCPUs (AMD EPYC), summing to 2.6 min.", "r²SCAN single point, 3 runs: from 6 s (6 atoms, 128 k-points) to 49 s (47 atoms, 16 k-points) on 4 vCPUs (AMD EPYC), summing to 72 s.", "Together these used 69 vCPU-minutes.", "Its runs, timed or not, include those on the perfect crystal, but not any shared ones behind its element's energy."]}}